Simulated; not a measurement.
{"material": "amorphous SiO₂/largely crystalline HfO₂ with an oxide layer of 75% W and 25% Y", "family": "dipole layers between amorphous silica and largely crystalline hafnia", "design": {"dopant": "Y", "codopant": "W", "share": 75}, "added_cations_1e14_per_cm2": {"W": 5.44, "Y": 1.81}, "method": "Learned potentials made this structure. NEP89 quenched the two films, and PET-MAD relaxed them, and then, with every mass set to 25 u, melted the middle of the stack at 5000 K, held it at 3200 K for 4.5 ps, cooled it to 1400 K in 9 ps and then to 100 K, and relaxed it. r²SCAN at 500 eV (PAW, Γ point, dipole correction) then relaxed it for up to 12 steps, towards 0.12 eV/Å. Atoms tagged 0 stayed where the potentials put them, and those tagged 2 moved as one body. The undoped stacks' and crystalline oxides' values were calculated beforehand in the DFT code, with the same PAW files. A threshold shift is the vacuum step of a blank, which is the same stack with a layer of HfO₂, less this stack's.", "check_against_measurements": "This method missed its check: for six elements, differences between mean shifts were 0.32 V off, where 0.25 was allowed and predicting no change gives 0.44. That supports a large change's direction, and not its size. The other quantities are unchecked. No measured shift was compared for W. Measured with Y alone, in other stacks: −0.14 V for 0.1 nm of its oxide, and −0.22 V for 0.7 nm (Zheng et al., IEEE Transactions on Electron Devices, 2022).", "limits": "There is no silicon channel, gate metal or fixed charge, and the layer was put at the interface by hand. The potentials have no explicit long-range electrostatics. PET-MAD's energies favour large dipoles more than r²SCAN's do, so it probably exaggerates differences between layers. The slab's free faces can set its gap. The melt's height is fixed by an assumed volume for each oxide, which the added thickness mostly repeats.", "note": "This is one small glass. Its step scatters from glass to glass by 0.6 to 1.2 V, depending on the layer, so only the mean of many is a prediction. A state's shares are as the DFT code divides it among the atoms, and another division would give other shares.", "zero_of_the_shifts": "The blank only adds HfO₂ to HfO₂, which should shift nothing, yet its vacuum step lies 0.26 ± 0.05 V from that of the stack with no layer, for an unknown cause. So the zero of these shifts is unsure by about that much, and those from the blank were mostly more negative than the measured ones. This layer's mean shift is negative from the blank and positive from the stack with no layer, so the calculation doesn't show which way it moves a threshold.", "threshold_shift_of_all_cells_V": {"mean": -0.235, "standard_error": 0.076, "cells": 127, "mean_from_the_stack_with_no_layer": 0.027}, "r2SCAN": {"vacuum_step_hafnia_less_silica_eV": -1.549, "slab_gap_eV": 3.288, "highest_filled_state_shares": {"O": 0.96, "Si": 0.03, "Hf": 0.0, "W": 0.0, "Y": 0.01}, "lowest_empty_state_shares": {"O": 0.41, "Si": 0.01, "Hf": 0.01, "W": 0.56, "Y": 0.01}, "threshold_shift_V": -0.069, "largest_force_left_eV_per_angstrom": 0.059, "dopants": {"W": {"effective_coordination_number": 4.23, "oxygen_bond_angstrom": 1.809, "share_of_its_oxygens_on_Si": 0.2, "share_of_its_oxygens_on_Hf": 0.52}, "Y": {"effective_coordination_number": 5.51, "oxygen_bond_angstrom": 2.271, "share_of_its_oxygens_on_Si": 0.17, "share_of_its_oxygens_on_Hf": 0.58}}, "Si_O_Si_bridges": 44, "oxygens_on_one_Si": 8, "O_O_bonds": 0}, "structure_from_the_learned_potentials": {"cell_angstrom": [10.5, 10.5, 31.0], "elements": "O O O O O O Si Si O Si Si O Si Si O O O Si O O O O O Si O Si O O O O O O Si O O Si Si Si O Si O O O O Si O O O Si O O Si Si Si O Si O O O Si O Si O O O Si O O O Si O O O Hf O Hf O O Hf O O O O O Hf Hf O O O O O O Hf O Hf O O O O Hf O O O O O O Hf Hf Hf Hf O O Hf O O O Hf Hf O O O Hf O O O Hf Hf Hf O Hf O O O Hf Hf O O Hf O O O O O Hf W W W O O O O O O O O W O O W W Y O O O O O O O Y O O O O", "tags": "01001011010111000000111110000110010111011001010100001110001000111111111121122112221212221211211211112221111212112222212221212222212112111211211111111111111111111111111111111", "positions_angstrom": [[6.141, 8.973, 7.687], [8.266, 3.668, 11.073], [9.391, 1.949, 9.447], [10.166, 5.298, 6.641], [0.834, 7.728, 10.269], [6.963, 2.756, 8.799], [8.361, 3.197, 9.544], [0.456, 9.242, 13.868], [1.742, 6.793, 5.869], [4.805, 8.851, 10.8], [8.683, 5.002, 7.247], [8.584, 0.21, 11.519], [8.143, 5.19, 11.646], [4.889, 1.886, 12.562], [5.403, 3.307, 6.841], [3.148, 7.397, 8.045], [1.824, 9.548, 8.37], [3.17, 6.574, 6.641], [3.683, 3.306, 8.819], [4.172, 9.455, 9.436], [6.252, 9.425, 11.219], [7.089, 2.163, 18.237], [10.402, 8.272, 12.692], [3.478, 3.476, 10.427], [4.853, 7.281, 10.486], [0.199, 6.823, 6.391], [8.494, 9.266, 6.963], [4.538, 7.1, 5.912], [6.724, 8.22, 5.391], [4.101, 2.2, 11.183], [1.245, 6.004, 12.178], [7.877, 6.436, 7.025], [0.592, 8.653, 8.957], [1.929, 3.719, 10.883], [10.077, 9.801, 9.44], [9.005, 0.391, 9.953], [3.517, 9.788, 13.462], [7.113, 10.389, 12.234], [7.638, 0.006, 9.201], [0.181, 7.091, 11.604], [5.04, 3.238, 13.483], [3.407, 5.007, 6.892], [8.854, 4.558, 8.82], [2.589, 4.082, 13.393], [5.357, 8.448, 6.33], [8.227, 4.899, 13.253], [4.016, 9.436, 6.672], [8.834, 2.438, 14.249], [8.147, 7.855, 6.181], [7.968, 3.675, 6.561], [6.979, 1.038, 6.854], [7.304, 10.127, 7.674], [9.359, 3.902, 13.841], [5.338, 5.791, 10.301], [7.111, 9.778, 13.718], [4.506, 4.257, 7.808], [0.11, 7.644, 7.793], [5.345, 5.358, 8.721], [9.297, 6.282, 11.289], [3.329, 9.028, 8.12], [9.567, 7.525, 5.413], [6.842, 2.643, 7.189], [6.362, 1.349, 12.241], [1.452, 8.093, 20.019], [1.906, 9.816, 13.555], [9.595, 1.284, 15.131], [4.28, 4.778, 10.977], [5.353, 0.909, 16.439], [6.752, 5.73, 11.072], [1.459, 4.404, 12.283], [4.23, 9.101, 14.705], [10.016, 0.01, 14.217], [10.376, 3.564, 25.607], [1.261, 1.584, 17.828], [10.394, 5.273, 21.932], [10.374, 10.254, 24.081], [5.125, 9.136, 23.794], [7.031, 5.212, 21.862], [5.115, 6.617, 21.545], [5.124, 6.414, 23.595], [5.125, 3.884, 23.785], [6.873, 3.565, 25.604], [3.513, 2.567, 21.384], [8.624, 9.139, 23.789], [5.09, 1.241, 21.516], [6.874, 5.003, 24.075], [10.377, 6.37, 25.547], [10.372, 1.121, 25.558], [8.764, 2.921, 20.043], [1.624, 9.134, 23.79], [1.663, 2.753, 19.679], [3.511, 7.763, 21.419], [1.624, 7.662, 25.178], [3.268, 0.064, 21.886], [3.336, 4.158, 20.105], [8.626, 3.889, 23.792], [10.349, 7.802, 21.842], [1.651, 5.315, 20.015], [9.81, 1.256, 18.228], [6.882, 9.241, 20.231], [5.132, 1.163, 23.597], [8.625, 6.417, 23.592], [3.372, 8.81, 25.609], [6.933, 0.023, 21.962], [1.323, 0.191, 19.774], [8.378, 0.655, 16.116], [7.118, 4.144, 20.015], [1.625, 2.415, 25.183], [8.642, 6.676, 21.495], [5.124, 7.663, 25.181], [6.649, 2.516, 21.252], [6.71, 5.168, 18.158], [10.377, 5.001, 24.075], [3.375, 6.368, 25.55], [1.629, 6.411, 23.592], [10.373, 8.812, 25.605], [3.374, 10.248, 24.08], [10.323, 9.189, 20.302], [6.874, 6.371, 25.55], [6.875, 8.812, 25.607], [8.626, 1.169, 23.598], [1.666, 1.399, 21.395], [1.626, 3.882, 23.788], [5.41, 7.696, 19.463], [3.376, 3.562, 25.606], [3.376, 5.0, 24.076], [8.624, 7.667, 25.177], [5.126, 2.417, 25.18], [3.377, 1.12, 25.55], [8.628, 1.501, 21.505], [1.621, 1.162, 23.6], [8.594, 8.119, 20.025], [6.767, 7.796, 21.695], [6.875, 10.254, 24.082], [10.455, 4.066, 20.263], [10.285, 0.06, 21.889], [4.651, 2.958, 18.874], [8.625, 2.416, 25.184], [5.214, 10.419, 20.03], [3.36, 5.247, 21.934], [6.879, 1.122, 25.558], [8.792, 5.37, 19.928], [0.362, 3.881, 17.913], [1.661, 6.735, 21.488], [8.094, 0.773, 17.968], [0.701, 4.888, 16.474], [4.294, 2.026, 17.345], [10.251, 8.894, 18.129], [0.006, 2.58, 21.705], [8.422, 0.18, 19.923], [4.006, 0.849, 13.415], [0.537, 6.507, 17.093], [3.779, 5.57, 18.083], [2.32, 4.871, 15.756], [2.659, 8.272, 17.675], [4.014, 4.293, 14.623], [4.685, 5.824, 14.411], [2.676, 2.494, 16.646], [5.362, 6.354, 18.13], [1.073, 8.63, 16.976], [6.086, 9.436, 15.59], [0.233, 2.031, 15.967], [1.377, 10.351, 16.691], [4.777, 3.62, 16.149], [0.08, 3.736, 12.796], [3.795, 9.095, 12.026], [5.179, 5.146, 20.153], [9.923, 4.724, 15.177], [3.255, 9.326, 19.719], [7.085, 9.718, 18.014], [0.571, 8.271, 15.203], [5.665, 7.371, 16.72], [3.3, 0.754, 18.238]]}, "structure_after_r2SCAN": {"cell_angstrom": [10.5, 10.5, 31.0], "elements": "O O O O O O Si Si O Si Si O Si Si O O O Si O O O O O Si O Si O O O O O O Si O O Si Si Si O Si O O O O Si O O O Si O O Si Si Si O Si O O O Si O Si O O O Si O O O Si O O O Hf O Hf O O Hf O O O O O Hf Hf O O O O O O Hf O Hf O O O O Hf O O O O O O Hf Hf Hf Hf O O Hf O O O Hf Hf O O O Hf O O O Hf Hf Hf O Hf O O O Hf Hf O O Hf O O O O O Hf W W W O O O O O O O O W O O W W Y O O O O O O O Y O O O O", "tags": "01001011010111000000111110000110010111011001010100001110001000111111111121122112221212221211211211112221111212112222212221212222212112111211211111111111111111111111111111111", "positions_angstrom": [[6.141, 8.973, 7.687], [8.201, 3.668, 11.06], [9.391, 1.949, 9.447], [10.166, 5.298, 6.641], [0.862, 7.708, 10.246], [6.963, 2.756, 8.799], [8.357, 3.195, 9.537], [0.458, 9.194, 13.8], [1.742, 6.793, 5.869], [4.814, 8.8, 10.776], [8.683, 5.002, 7.247], [8.576, 0.18, 11.506], [8.131, 5.2, 11.617], [4.843, 1.808, 12.512], [5.403, 3.307, 6.841], [3.148, 7.397, 8.045], [1.824, 9.548, 8.37], [3.17, 6.574, 6.641], [3.683, 3.306, 8.819], [4.172, 9.455, 9.436], [6.321, 9.252, 11.14], [7.183, 2.052, 18.218], [10.375, 8.253, 12.62], [3.476, 3.443, 10.421], [4.719, 7.219, 10.517], [0.199, 6.823, 6.391], [8.494, 9.266, 6.963], [4.538, 7.1, 5.912], [6.724, 8.22, 5.391], [3.989, 2.116, 11.172], [1.267, 6.005, 12.186], [7.877, 6.436, 7.025], [0.592, 8.653, 8.957], [1.929, 3.769, 10.816], [10.077, 9.801, 9.44], [9.007, 0.389, 9.948], [3.509, 9.79, 13.458], [7.099, 10.283, 12.159], [7.638, 0.006, 9.201], [0.194, 7.061, 11.566], [5.084, 3.185, 13.373], [3.407, 5.007, 6.892], [8.854, 4.558, 8.82], [2.584, 4.003, 13.334], [5.357, 8.448, 6.33], [8.227, 4.897, 13.225], [4.016, 9.436, 6.672], [8.855, 2.397, 14.151], [8.147, 7.855, 6.181], [7.968, 3.675, 6.561], [6.979, 1.038, 6.854], [7.304, 10.127, 7.674], [9.36, 3.871, 13.761], [5.329, 5.771, 10.307], [7.101, 9.694, 13.649], [4.506, 4.257, 7.808], [0.11, 7.644, 7.793], [5.345, 5.358, 8.721], [9.327, 6.236, 11.243], [3.329, 9.028, 8.12], [9.567, 7.525, 5.413], [6.842, 2.643, 7.189], [6.264, 1.194, 12.115], [1.549, 7.937, 19.914], [1.897, 9.785, 13.48], [9.612, 1.245, 15.038], [4.364, 4.676, 10.995], [5.47, 0.814, 16.33], [6.764, 5.807, 11.046], [1.463, 4.397, 12.238], [4.2, 9.062, 14.691], [10.008, -0.05, 14.15], [10.476, 3.389, 25.492], [1.334, 1.458, 17.707], [10.487, 5.104, 21.825], [10.474, 10.08, 23.966], [5.224, 8.961, 23.679], [7.124, 5.037, 21.748], [5.222, 6.445, 21.427], [5.224, 6.239, 23.48], [5.225, 3.71, 23.67], [6.972, 3.39, 25.489], [3.622, 2.39, 21.238], [8.724, 8.965, 23.674], [5.192, 1.065, 21.402], [6.974, 4.828, 23.96], [10.477, 6.196, 25.432], [10.472, 0.946, 25.443], [8.872, 2.76, 19.978], [1.723, 8.96, 23.675], [1.754, 2.598, 19.564], [3.615, 7.588, 21.297], [1.723, 7.487, 25.063], [3.366, -0.107, 21.77], [3.434, 4.008, 19.984], [8.725, 3.714, 23.677], [10.444, 7.63, 21.728], [1.747, 5.16, 19.91], [9.894, 1.112, 18.134], [6.976, 9.069, 20.115], [5.232, 0.988, 23.482], [8.724, 6.242, 23.477], [3.471, 8.636, 25.494], [7.029, -0.151, 21.851], [1.417, 0.038, 19.66], [8.4, 0.64, 16.029], [7.216, 3.962, 19.878], [1.724, 2.24, 25.068], [8.734, 6.503, 21.376], [5.224, 7.489, 25.066], [6.734, 2.343, 21.126], [6.808, 5.008, 18.033], [10.476, 4.826, 23.96], [3.475, 6.193, 25.435], [1.729, 6.237, 23.477], [10.472, 8.637, 25.49], [3.474, 10.074, 23.965], [10.417, 9.025, 20.192], [6.973, 6.196, 25.434], [6.974, 8.638, 25.492], [8.725, 0.994, 23.482], [1.777, 1.237, 21.274], [1.726, 3.707, 23.673], [5.524, 7.518, 19.355], [3.475, 3.387, 25.49], [3.475, 4.826, 23.96], [8.723, 7.492, 25.062], [5.226, 2.242, 25.064], [3.477, 0.945, 25.435], [8.729, 1.33, 21.402], [1.72, 0.987, 23.485], [8.691, 7.956, 19.919], [6.866, 7.629, 21.591], [6.974, 10.08, 23.967], [10.554, 3.9, 20.168], [10.376, -0.114, 21.779], [4.723, 2.823, 18.736], [8.725, 2.242, 25.069], [5.309, 10.247, 19.915], [3.466, 5.072, 21.818], [6.979, 0.947, 25.442], [8.886, 5.2, 19.808], [0.438, 3.766, 17.831], [1.76, 6.575, 21.376], [8.169, 0.658, 17.881], [0.746, 4.793, 16.402], [4.359, 1.895, 17.211], [10.321, 8.783, 18.023], [0.124, 2.406, 21.605], [8.513, 0.026, 19.819], [3.971, 0.86, 13.474], [0.597, 6.416, 17.012], [3.852, 5.435, 17.998], [2.368, 4.745, 15.704], [2.727, 8.166, 17.557], [4.042, 4.198, 14.534], [4.694, 5.737, 14.333], [2.737, 2.34, 16.499], [5.451, 6.187, 18.015], [1.139, 8.517, 16.865], [6.108, 9.303, 15.506], [0.264, 1.961, 15.879], [1.431, 10.242, 16.57], [4.836, 3.517, 16.038], [0.063, 3.732, 12.694], [3.868, 9.171, 12.014], [5.286, 4.982, 20.026], [9.969, 4.644, 15.105], [3.347, 9.169, 19.608], [7.188, 9.586, 17.914], [0.6, 8.179, 15.095], [5.73, 7.223, 16.615], [3.391, 0.616, 18.114]]}, "run_times": ["melt and quench of 2 cells with the learned potential PET-MAD, 64 runs (173 atoms): 2,105 to 6,368 s each on 4 vCPUs (AMD EPYC, Intel Xeon).", "r²SCAN relaxation, 128 runs (173 atoms): 142 to 796 s each on 16 vCPUs (AMD EPYC, Intel Xeon).", "HSE06 single point, 4 runs (173 atoms): 520 to 941 s each on 16 vCPUs (AMD EPYC, Intel Xeon)."]}